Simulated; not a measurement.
{"formula": "Nb6VFe", "space_group": "I4/mmm", "property": "magnetic moments under pressure", "method": {"name": "r²SCAN, from cells of slightly less and more volume with the shape and atoms relaxed, at 0 K", "program": "dft", "known_error": "In our tests of r²SCAN on three strongly magnetic metals, the net moment's fall with pressure was within 12% of the measured one in two of them, but three times too small in YFe₂, and in 29 crystals whose d ln m/d ln V was 1 or more, another meta-GGA found no magnetic order in half, and typically differed by a factor of two in the rest."}, "notes": ["The remaining notes are on the crystal's structure and ground state.", "r²SCAN puts the magnetic metals Cr, Fe and Co too low in energy beside many of their compounds, so one that has been made can seem unstable, most of all where that element is among its competing phases.", "r²SCAN can give a metal moments that are too large, or that the real one lacks, and can choose the wrong order."], "values": {"log_moment_slope_with_log_volume": 3.67, "hydrostatic_bulk_modulus_GPa": 163}, "structure": {"cell": {"a": 4.563, "c": 12.783}, "sites": [["Nb", "4e", 0, 0, 0.2465], ["Nb", "8g", 0, 0.5, 0.1196], ["V", "2a", 0, 0, 0], ["Fe", "2b", 0, 0, 0.5]], "relaxed_in": "r²SCAN", "starting_structure": "a calculated one from the Alexandria database"}, "ground_state": {"method": "r²SCAN", "program": "dft", "energy_above_hull_meV_per_atom": 78, "magnetic_order": "antiferromagnetic"}, "notes_on_the_results": {"notes": ["With 2% less and more volume (steps of 0.02 in ln V), and the shape and atoms relaxed, in the same magnetic order, the pressure changes by +3.39 and −3.12 GPa, which is a bulk modulus of 163 GPa. Each 1% of volume changes a by 0.35% and c by 0.30%.", "The integral of the spin density's size, which is 0.51 μB per atom, changes by −7.47% when squeezed and by +7.20% when stretched, so d ln m/d ln V is 3.67."]}, "run_times": {"this_property": ["r²SCAN relaxation in a fixed cell, 6 runs (16 atoms, 320 k-points, spin-polarised): from 50 s to 2.6 min (both of those: 3 steps) on 16 vCPUs, summing to 10 min."]}}